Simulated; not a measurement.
{"formula": "La3Al11", "space_group": "Immm", "property": "optical response and colour of a metal", "method": {"name": "r²SCAN", "program": "dft", "known_error": "In our tests on 21 metals, its reflectance near 633 nm missed the measured one by 4 percentage points in the median, but by 19 to 28 in copper, TiN and AuAl₂, and in an earlier test by 38 in VN."}, "notes": ["The spectrum is that of independent particles, without local fields or spin–orbit coupling. The free electrons' damping isn't calculated, but taken as 0.1 eV. The transitions between bands are smeared by 0.1 eV, and their lifetimes, which would smooth peaks and dips, are left out.", "A reflectance is a flat surface's at normal incidence, and the colour is that of its mirror reflection in daylight. They and ε are means over polarisations. The film is free-standing and has that mean ε, and the sunlight is AM1.5G. The sphere is far smaller than the wavelength, and a value for a range is a mean over photon energy.", "r²SCAN misplaces the f levels of La, so the transitions from or to them are unreliable.", "The lowest plasmon is taken as the first energy at which ε₁ rises through zero with an ε₂ under 2, or under 5 if that zero is sharp. The strongest peak of energy loss can lie far higher. Over 8 eV ε₁ often grazes zero, so the plasmon can be many eV wide, and another zero could have counted. Its energy hasn't been tested against measurement."], "structure": {"cell": {"a": 4.435, "b": 10.065, "c": 13.167}, "sites": [["La", "2a", 0, 0, 0], ["La", "4i", 0, 0, 0.3166], ["Al", "2d", 0.5, 0, 0.5], ["Al", "4h", 0, 0.2164, 0.5], ["Al", "8l", 0, 0.2742, 0.1358], ["Al", "8l", 0, 0.3663, 0.3338]], "relaxed_in": "r²SCAN", "starting_structure": "a calculated one from the Materials Project"}, "values": {"unscreened_plasma_energy_of_free_electrons_eV": 3.59, "least_unscreened_plasma_energy_over_polarisations_eV": 3.41, "polarisation_of_plasmon_and_onset": "none, as they are those of the mean ε", "lowest_plasmon_eV": 13.76, "interband_onset_eV": null, "reflectance_percent": {"450 nm": 64, "550 nm": 63, "633 nm": 64, "650 nm": 64}, "permittivity_at_633_nm": {"ε1": -7.3, "ε2": 27}, "interband_ε2": {"0.5 eV": 99, "0.75 eV": 71, "1 eV": 57, "1.25 eV": 44, "1.5 eV": 35, "2 eV": 27, "3 eV": 17, "5 eV": 6.4}, "plasmonic_quality_−ε1/ε2_at_633_nm": 0.27, "colour_CIELAB": {"L*": 83, "a*": 1, "b*": -1, "C*": 1}, "sunlight_absorbed_by_an_opaque_piece_percent": 33, "daylight_through_a_10_nm_film_percent": 16, "width_of_hyperbolic_range_eV": 0.0, "absorption_of_a_small_sphere_in_water_um2_per_um3": {"400 to 700 nm": 11, "700 to 1350 nm": 3.6}, "mean_interband_ε2_from_800_to_2500_nm": 58}, "ground_state": {"method": "r²SCAN", "program": "dft", "energy_above_hull_meV_per_atom": 0, "magnetic_order": "none"}, "notes_on_the_results": {"notes": ["The free electrons' plasma energy is 3.59 eV (3.4 along a, 3.6 along b and 3.8 along c). With the transitions between bands, the lowest plasmon lies at 13.76 eV, where the mean ε₁ rises through zero and ε₂, with the free electrons' part, is 0.12.", "The mean ε₂ of the transitions between bands is already over 1 at 0.3 eV, the lowest energy that is looked at, so no onset is given. A clear window, in which it stays under 1 just above the plasmon, is looked for only where the plasmon lies under 5 eV.", "At 633 nm, depending on the polarisation, it reflects 63% along a, 64% along b and 65% along c, a contrast of 2 points.", "The absorption of a small sphere of it in water has no strong, clear peak between 0.5 and 5 eV, but rises to 78 μm² per μm³ by 5 eV. The sphere's plasmon needs ε₁ near −3.5 and a small ε₂."]}, "run_times": {"this_property": ["r²SCAN single point with independent-particle optics (14 atoms, 288 k-points, 120 empty bands): 8.7 min on 16 vCPUs (Intel Xeon)."]}}